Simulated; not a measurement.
{"step": "acac* → CH3C(O)CHC(CH2)O* + H*", "abbreviations": {"acac": "acetylacetonate, C5H7O2"}, "face": "NiSi₂(111)", "about": "Part of a network of reactions for the thermal atomic layer deposition of NiSi2 on itself. The slab was cut from the crystal at rev-vdW-DF2's lattice (a = 5.437 Å), and is 10.9 Å thick, with its lowest 50% of atoms held and Si outermost. In rev-vdW-DF2 it had the lowest surface energy of 18 endings of 9 low-index faces that aren't polar, each in its smallest cell, at chemical potentials midway between those of the film's equilibria with its two neighbouring solids. In rev-vdW-DF2's tests of this slab with Cl, CO and an adatom, a finer k-mesh than the energies' moved an energy of adsorption by up to 0.02 eV (2.5%), a wider cell (where the site was the same) by 0.009 eV (1.1%), and more held layers by 0.01 eV (1.2%), where the percentages are of those energies' mean size.", "method": "Plane-wave PAW DFT in our DFT code. rev-vdW-DF2 made the structures and vibrations, from starts that learned potentials proposed, and r²SCAN+rVV10, optB88-vdW and RPBE are single points on those structures. optB88-vdW is close kin to rev-vdW-DF2, so their agreement shows little, and RPBE has no dispersion, so it binds large fragments too weakly. A star marks what is adsorbed. Each fragment is alone in its cell on a clean face, where a film that grows is crowded and rough. Energies are electronic, with no zero-point energy unless they say so. The slab is Ni36Si72, with its lowest 54 atoms held, in a cell of 1.15 nm² by 27.5 Å, with a dipole correction. Its k-mesh is 2×2 shifted for structures and 3×3 shifted for energies, which are extrapolated from a Gaussian smearing of 0.2 eV. Each energy had a search for lower electronic states. rev-vdW-DF2's also tested for a magnet, and the other methods have spin only where it found one. Wavenumbers are with the slab held still, so by the reduced mass the stretch of a bond to one of its atoms is too low, by up to about half where that atom is much the lighter. Reactants and products are each at their lowest found, and apart, from runs that aren't among those timed here. Atoms count as bonded within 1.22 times the sum of their covalent radii plus 0.1 Å, and hollows of different stacking aren't told apart.", "search": "The learned potential PET-MAD began 18 scans and 40 guesses with the bonds half made, and refined the lowest, which it also tried at 24 other places. Another learned potential climbed from 32 copies of the lowest tops. DFT tried 4 of the lowest paths, and a lower one may exist. Moves between sites and conformers are taken to be faster than the step. One calculator jumped between all these structures, which is the likely cause of any warning on its trajectory's energy.", "known_errors": ["Against 15 barriers of small molecules on Ru, Rh, Ir and NiAl, derived from measurements (three are those of functionals that match molecular beams, one of them RPBE), the mean absolute error was 0.41 eV (46% of the mean size) in rev-vdW-DF2, 0.50 (55%) in r²SCAN+rVV10, 0.35 (39%) in optB88-vdW and 0.16 (18%) in RPBE. On average rev-vdW-DF2 put the 7 from the gas 0.56 eV (77%) too low, the 5 splittings on the surface 0.29 eV (31%) too low and the 3 recombinations 0.28 eV (22%) too high. In rev-vdW-DF2, 29 differences between them of over 0.2 eV (0.87 on average) were 58% off, and 86% had the right sign. So rev-vdW-DF2 missed our pass mark (0.2 eV and 25%, with differences under 50% off and 85% right in sign). RPBE met it. Trends between faces are barely tested. No measured case had a halogen, a precursor or a large ligand, or was on Mo or a silicide.", "A random 162 steps were searched again on PET-MAD alone, about three times as hard and from another seed. In rev-vdW-DF2 its top was over 0.1 eV lower (about 14% of a typical barrier) in 24, and that much higher in 11. Only 10 of the lower ones were converged saddles that lead to the products, and those were at most 0.5 eV lower.", "As a test of the program alone, VASP made r²SCAN+rVV10 single points on the same structures for 1099 steps of smaller fragments without spin. Its barriers differed from our DFT code's by a mean 0.004 eV (0.6% of their mean size), and by at most 0.03."], "outcome": "The top is a saddle that was converged on DFT's forces, with a negative curvature along its mode. DFT relaxations from its two sides gave the structures before and after it. Those could stop at 0.05 eV/Å, so either may be a shelf and no true minimum.", "top_above_the_reactants_eV": {"rev-vdW-DF2": 0.56, "r²SCAN+rVV10": 0.58, "optB88-vdW": 0.56, "RPBE": 0.72, "range": "0.16 eV, 26% of their mean size (0.02 eV without RPBE)"}, "reaction_energy_eV": {"rev-vdW-DF2": 0.02, "r²SCAN+rVV10": -0.05, "optB88-vdW": -0.05, "RPBE": 0.1, "range": "0.15 eV, of values near zero (0.07 eV without RPBE)", "signs": "differ, but only by RPBE's"}, "rates": {"about": "By transition-state theory, at kT/h over the highest in free energy of the top and the two sides, with no tunnelling, diffusion or count of equivalent paths. Where two fragments meet, a constant is per site, and is to be multiplied by both coverages. The adsorbate's atoms vibrate harmonically on a rigid slab, with imaginary modes and those under 50 cm⁻¹ raised to that, which understates the entropy of what is loosely bound.", "°C": [200, 300, 400], "forward": {"rev-vdW-DF2_zero_point_change_to_the_top_eV": -0.15, "rev-vdW-DF2_prefactor_over_the_top_at_300_°C_per_s": "5.7e+11", "log10_rate_constant_per_s": {"rev-vdW-DF2": [7.3, 8.1, 8.7], "r²SCAN+rVV10": [7.1, 8.0, 8.5], "optB88-vdW": [7.4, 8.2, 8.7], "RPBE": [5.6, 6.7, 7.5], "range": [1.8, 1.5, 1.2], "range_without_RPBE": [0.3, 0.2, 0.2]}}, "backward": {"rev-vdW-DF2_zero_point_change_to_the_top_eV": -0.07, "rev-vdW-DF2_prefactor_over_the_top_at_300_°C_per_s": "2.8e+12", "log10_rate_constant_per_s": {"rev-vdW-DF2": [7.4, 8.3, 9.0], "r²SCAN+rVV10": [6.4, 7.5, 8.3], "optB88-vdW": [6.7, 7.8, 8.5], "RPBE": [6.6, 7.6, 8.4], "range": [1.0, 0.8, 0.7], "range_without_RPBE": [1.0, 0.8, 0.7]}}}, "in_rev-vdW-DF2": {"apart": {"acac*": "O to 1 Si (×2)", "CH3C(O)CHC(CH2)O*": "O to 1 Si (×2)", "H*": "H to 1 Si"}, "along_the_path": {"before": {"eV_against_the_top_on_the_structures_mesh": -0.6, "parting_C10–H13_Å": 1.11, "bonded": "O to 1 Si (×2)"}, "top": {"eV_against_the_top_on_the_structures_mesh": 0.0, "parting_C10–H13_Å": 1.57, "bonded": "O to 1 Si (×2); H to 1 Si"}, "after": {"eV_against_the_top_on_the_structures_mesh": -0.4, "parting_C10–H13_Å": 2.85, "bonded": "O to 1 Si (×2); H to 1 Si"}}, "at_the_top": {"bonds_to_the_slab_Å": {"O6–Si(s)": [1.72], "H13–Si(s)": [1.68], "O14–Si(s)": [1.7]}, "own_bonds_Å": {"C1–C5": 1.49, "C5–O6": 1.35, "C5–C7": 1.38, "C7–C9": 1.44, "C9–C10": 1.39, "C9–O14": 1.36}, "bader_charge_e": -1.69, "bader_charges_e": {"C1": 0.02, "C5": 0.58, "O6": -1.35, "C7": -0.03, "C9": 0.56, "C10": -0.06, "O14": -1.35}, "work_function_eV": {"clean": 4.74, "with_it": 4.2}, "largest_move_of_a_slab_atom_Å": 0.18, "wavenumbers_cm-1": "945i 76 81 106 138 154 176 199 290 302 354 427 451 505 544 586 632 646 774 826 884 942 965 1001 1010 1042 1123 1155 1291 1299 1346 1354 1407 1423 1484 1544 2881 2969 3034 3041 3080 3127", "structure_Å": "C1 0.00 0.00 3.20; H2 -0.83 0.20 3.88; H3 0.01 0.78 2.41; H4 0.96 0.08 3.74; C5 -0.10 -1.34 2.55; O6 0.95 -1.64 1.75; C7 -1.17 -2.18 2.78; H8 -1.92 -1.77 3.46; C9 -1.41 -3.55 2.41; C10 -2.57 -4.23 2.76; H11 -3.24 -3.77 3.50; H12 -2.54 -5.32 2.74; H13 -3.58 -4.23 1.55; O14 -0.48 -4.22 1.68; Si(s) 1.32 -1.25 0.12; Si(s) -4.30 -4.46 0.05; Si(s) -0.49 -4.45 0.00"}}, "run_times": ["a search for a fragment's poses with the learned potential PET-MAD (122 atoms): 1,115 s on 16 vCPUs (Intel Xeon).", "a search for a step's saddles with the learned potential PET-MAD (122 atoms): 1,245 s on 16 vCPUs (AMD EPYC).", "rev-vdW-DF2 search for a saddle and its ends in our DFT code, with the learned potential PET-MAD choosing the steps, 2 runs (122 atoms): 793 to 986 s each on 16 vCPUs (AMD EPYC, Intel Xeon).", "rev-vdW-DF2 relaxation of a slab in our DFT code (108 atoms): 33 s on 16 vCPUs (AMD EPYC).", "rev-vdW-DF2 single point on a slab in our DFT code, with a search for lower electronic states, 3 runs (108 to 122 atoms): 26 to 520 s each on 16 vCPUs (AMD EPYC, Intel Xeon).", "r²SCAN+rVV10 single point on a slab in our DFT code, with a search for lower electronic states, 2 runs (108 to 122 atoms): 128 to 244 s each on 16 vCPUs (AMD EPYC).", "optB88-vdW single point on a slab in our DFT code, with a search for lower electronic states, 2 runs (108 to 122 atoms): 47 to 63 s each on 16 vCPUs (AMD EPYC).", "RPBE single point on a slab in our DFT code, with a search for lower electronic states, 2 runs (108 to 122 atoms): 45 to 82 s each on 16 vCPUs (AMD EPYC, Intel Xeon).", "searches for saddles and their ends with a learned potential, and not DFT (122 atoms): 7 s on one shared H100.", "rev-vdW-DF2 force constants of an adsorbate by finite differences in our DFT code, 3 runs (122 atoms): 884 to 1,638 s each on 16 vCPUs (AMD EPYC, Intel Xeon)."]}